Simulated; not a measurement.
{"fragment": "Zr(CH3)Cl3", "formula": "ZrCH3Cl3", "face": "D0₂₃-ZrAl₃(110)", "about": "Part of a network of reactions for the thermal atomic layer deposition of ZrAl3 on itself. The slab was cut from the crystal at rev-vdW-DF2's lattice (a = 4.007, c = 17.296 Å), and is 8.6 Å thick, with its lowest 57% of atoms held and Al outermost. In rev-vdW-DF2 it had the lowest surface energy of 26 endings of 5 low-index faces that aren't polar, each in its smallest cell, at chemical potentials midway between those of the film's equilibria with its two neighbouring solids. In rev-vdW-DF2's tests of this slab with Cl, CO and an adatom, a finer k-mesh than the energies' moved an energy of adsorption by up to 0.03 eV (1.9%), a wider cell (where the site was the same) by 0.01 eV (0.7%), and more held layers by 0.05 eV (3.6%), where the percentages are of those energies' mean size. The film is taken to be this form of the crystal, though it may grow in another, or be amorphous.", "method": "Plane-wave PAW DFT. rev-vdW-DF2 made the structures and vibrations, from starts that learned potentials proposed, and r²SCAN+rVV10, optB88-vdW and RPBE are single points on those structures. optB88-vdW is close kin to rev-vdW-DF2, so their agreement shows little, and RPBE has no dispersion, so it binds large fragments too weakly. A star marks what is adsorbed. Each fragment is alone in its cell on a clean face, where a film that grows is crowded and rough. Energies are electronic, with no zero-point energy unless they say so. The slab is Al66Zr18, with its lowest 48 atoms held, in a cell of 1.47 nm² by 25 Å, with a dipole correction. Its k-mesh is 2×2 shifted for structures and 3×3 shifted for energies, which are extrapolated from a Gaussian smearing of 0.2 eV. Each energy had a search for lower electronic states. rev-vdW-DF2's also tested for a magnet, and the other methods have spin only where it found one. Free molecules and solids were relaxed in rev-vdW-DF2 too, in cells and meshes of their own, and each method has one cutoff for them and the slab. Atoms count as bonded within 1.22 times the sum of their covalent radii plus 0.1 Å, and hollows of different stacking aren't told apart. Wavenumbers are with the slab held still, so by the reduced mass the stretch of a bond to one of its atoms is too low, by up to about half where that atom is much the lighter.", "search": "The learned potential PET-MAD relaxed 112 starts, which were made by docking it at random sites. It then tried 96 changes to the lowest. Another learned potential relaxed 144 more starts. DFT relaxed 4 of the proposed structures.", "known_errors": ["Against 9 binding energies of H, O and small molecules on Ru, Rh and Ir, derived from measurements, the mean absolute error was 0.33 eV (29% of the mean size) in rev-vdW-DF2, 0.49 (43%) in r²SCAN+rVV10, 0.33 (29%) in optB88-vdW and 0.29 (25%) in RPBE. In rev-vdW-DF2, all of them were too strong. RPBE's error is mostly that of NH₃ and two alkanes, which it binds too weakly or not at all. In rev-vdW-DF2, 7 differences between them of over 0.2 eV (0.61 on average) were 25% off, and 100% had the right sign. So rev-vdW-DF2 missed our pass mark (0.2 eV and 25%, with differences under 50% off and 85% right in sign). Trends between faces are barely tested. No measured case had a halogen, a precursor or a large ligand, or was on Mo or a compound.", "In all 26 whole reactions that were checked against tabulated enthalpies (of metal halides, carbonyls and RuO₄), all four methods put the way from the gaseous precursor to the film too far uphill, by a mean 1.6 to 1.9 eV a molecule (47% to 57% of the mean size). Their spread doesn't show this error, and how it's shared among the steps is unknown.", "A random 75 early fragments were searched again, about three times as hard and from another seed. In rev-vdW-DF2 that found a state over 0.1 eV lower (3% of a mean formation energy) in 6 of them, by at most 0.8 eV. The larger ones among them had had about 50 to 65 starts on PET-MAD, where later ones have 112."], "first_starts_that_became_something_else_on_PET-MAD": {"Zr(CH3)Cl2* + Cl*": 1, "ZrCl3* + CH3*": 1}, "formation_energy_eV": {"reaction": "Zr(solid) + CH4(g) + 3 HCl(g) → Zr(CH3)Cl3* + 2 H2(g)", "rev-vdW-DF2": -5.85, "r²SCAN+rVV10": -6.27, "optB88-vdW": -6.08, "RPBE": -4.48, "range": "1.79 eV, 32% of their mean size (0.42 eV without RPBE)", "signs": "agree"}, "in_rev-vdW-DF2": {"bonded": "Zr to 4 Al and 1 Zr; C to 1 Al; Cl to 1 Al (×3)", "bonds_to_the_slab_Å": {"Zr1–Al(s)": [2.93, 3.08, 3.13, 3.14], "Zr1–Zr(s)": [2.98], "C2–Al(s)": [2.19], "Cl6–Al(s)": [2.39], "Cl7–Al(s)": [2.44], "Cl8–Al(s)": [2.45]}, "own_bonds_Å": {"Zr1–C2": 2.44, "C2–H3": 1.1, "C2–H4": 1.1, "Zr1–H5": 2.3, "C2–H5": 1.12, "Zr1–Cl6": 2.56, "Zr1–Cl7": 2.51, "Zr1–Cl8": 2.52}, "bader_charge_e": -1.52, "bader_charges_e": {"Zr1": 1.46, "C2": -0.73, "H3": 0.02, "H4": 0.04, "H5": -0.02, "Cl6": -0.77, "Cl7": -0.75, "Cl8": -0.76}, "work_function_eV": {"clean": 4.21, "with_it": 4.22}, "d_band_centre_of_the_bonded_atoms_when_clean_eV": 1.24, "largest_move_of_a_slab_atom_Å": 0.22, "poses_and_their_eV_above_it_on_the_structures_mesh": [["Zr to 4 Al and 1 Zr; C to 1 Al; Cl to 1 Al (×3)", 0.0], ["Zr to 4 Al and 1 Zr; C to 1 Al; Cl to 1 Al (×3)", 0.03], ["Zr to 5 Al; C to 1 Al; Cl to 1 Al (×3)", 0.28], ["Zr to 5 Al; C to 1 Al; Cl to 1 Al (×3)", 0.33]], "structure_Å": "Zr1 0.00 0.00 1.53; C2 2.38 -0.08 2.06; H3 2.85 0.91 2.22; H4 3.16 -0.85 2.16; H5 1.76 -0.27 2.98; Cl6 -2.42 0.04 2.36; Cl7 0.12 -2.42 2.20; Cl8 0.06 2.39 2.31; Zr(s) -0.22 0.15 -1.44; Al(s) -0.73 2.64 0.01; Al(s) -2.70 0.63 0.05; Al(s) 2.41 -0.35 -0.10; Al(s) 0.34 -2.51 -0.23"}, "run_times": ["a search for a fragment's poses with the learned potential PET-MAD (92 atoms): 1,022 s on 16 vCPUs (Intel Xeon).", "relaxations with a learned potential, and not DFT (92 atoms): 13 s on one shared H100.", "rev-vdW-DF2 relaxation of a slab, 5 runs (84 to 92 atoms): 34 to 270 s each on 16 vCPUs (AMD EPYC, Intel Xeon).", "rev-vdW-DF2 single point on a slab, with a search for lower electronic states, 3 runs (84 to 92 atoms): 63 to 417 s each on 16 vCPUs (AMD EPYC, Intel Xeon).", "r²SCAN+rVV10 single point on a slab, with a search for lower electronic states, 2 runs (84 to 92 atoms): 99 to 129 s each on 16 vCPUs (AMD EPYC).", "optB88-vdW single point on a slab, with a search for lower electronic states, 2 runs (84 to 92 atoms): 43 to 56 s each on 16 vCPUs (AMD EPYC).", "RPBE single point on a slab, with a search for lower electronic states, 2 runs (84 to 92 atoms): 31 to 100 s each on 16 vCPUs (AMD EPYC, Intel Xeon).", "rev-vdW-DF2 force constants of an adsorbate by finite differences in the DFT code, 2 runs (92 atoms): 313 to 333 s each on 16 vCPUs (AMD EPYC)."]}